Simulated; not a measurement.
{"formula": "Sc4Au2ZnGa", "space_group": "R-3m", "property": "Bader charges", "method": {"name": "r²SCAN, with Bader's analysis of the density", "program": "our DFT code", "known_error": "In our tests on over 100 crystals, our DFT code's and VASP's mean charges of an element differed by 0.01 e in the median, and by about 0.3 e at most, in perchlorates, where our DFT code's match a calculation with all the electrons."}, "notes": ["A Bader charge is not an oxidation state: in a salt it's usually smaller, and in an alloy it also counts how the atoms share the space.", "Our own script averages the atoms' charges, and gives any maximum of the density on a bond between two like atoms of a non-metal or metalloid to those atoms.", "Electrons between the atoms, as in an electride, count as an atom's unless the density has a maximum there.", "The values leave out spin–orbit coupling."], "values": {"mean_charges_e": {"Sc": 1.57, "Au": -2.01, "Zn": -0.91, "Ga": -1.34}, "mean_basin_volumes_Å3": {"Sc": 11.5, "Au": 30.0, "Zn": 21.4, "Ga": 25.3}}, "structure": {"cell": {"a": 4.755, "c": 23.435}, "sites": [["Sc", "6c", 0, 0, 0.1254], ["Sc", "6c", 0, 0, 0.3756], ["Au", "6c", 0, 0, 0.2548], ["Zn", "3a", 0, 0, 0], ["Ga", "3b", 0, 0, 0.5]], "relaxed_in": "r²SCAN", "starting_structure": "a calculated one from the Alexandria database"}, "ground_state": {"method": "r²SCAN", "program": "our DFT code", "energy_above_hull_meV_per_atom": 26, "magnetic_order": "none"}, "run_times": {"this_property": ["Our DFT code, r²SCAN single point with Bader charges (8 atoms, 784 k-points): 23 s on 4 vCPUs (AMD EPYC)."]}}